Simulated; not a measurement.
{"formula": "Sc2O3", "space_group": "Ia-3", "property": "the elastic constants, and the bulk, shear and Young's moduli, in a hybrid", "method": {"name": "small strains in a hybrid, starting from the crystal as relaxed in r²SCANh", "program": "dft", "run_in": "r²SCANh", "as_run": ["The DFT code strained the relaxed crystal in r²SCANh. Its stresses are corrected for a coarse k-mesh by runs of r²SCAN."], "in_general": "The crystal is strained slightly along each independent direction, in the hybrid that relaxed it and its own magnetic order. Each cell's atoms are relaxed on a coarse k-mesh, and r²SCAN's change of stress on a fine one corrects for that, except in a magnetic or correlated insulator, or where a strain nearly closes r²SCAN's gap. The moduli are Hill's means at 0 K. The DFT code relaxes the crystal and each strained cell's atoms, and gives the stresses. Our own scripts combine them and fit the constants."}, "notes": ["The DFT code strained the relaxed crystal in r²SCANh. Its stresses are corrected for a coarse k-mesh by runs of r²SCAN."], "values": {"bulk_modulus_in_GPa": 187, "shear_modulus_in_GPa": 89, "Young's_modulus_in_GPa": 231}, "structure": {"cell": {"a": 9.819}, "sites": [["Sc", "8a", 0, 0, 0], ["Sc", "24d", 0.2858, 0, 0.25], ["O", "48e", 0.0955, 0.1414, 0.6312]], "relaxed_in": "r²SCANh", "starting_structure": "a measured one from the Crystallography Open Database"}, "notes_on_the_results": {"notes": ["Elastic constants in GPa (atoms relaxed under strains of about 1%): C₁₁ = 295, C₁₂ = 132, C₄₄ = 95.4.", "A polycrystal, by Hill's mean: bulk modulus 187 GPa, shear modulus 89.5 GPa, Young's modulus 231 GPa, Poisson's ratio 0.29.", "Held at the hybrid's lattice and not its own, and with its atoms relaxed, r²SCAN gives a bulk modulus of 186 GPa and a shear modulus of 87.2 GPa."]}, "run_times": {"this_calculation": ["r²SCAN relaxation in a fixed cell for the elastic constants, 3 runs (40 atoms, 4×4×4 k-mesh): from 33 s (4 steps) to 65 s (5 steps) on 16 vCPUs, summing to 2.6 min.", "r²SCANh relaxation in a fixed cell for the elastic constants, 2 runs (40 atoms, 2×2×2 k-mesh, 3 steps): 6.7 to 7.3 min each on 16 vCPUs.", "r²SCAN single point for the elastic constants, 2 runs (40 atoms, 2×2×2 k-mesh): 9 s each on 4 vCPUs (AMD EPYC).", "r²SCAN single point for the elastic constants, 2 runs (40 atoms, 4×4×4 k-mesh): 10 s each on 16 vCPUs (AMD EPYC).", "Together these used 4.6 vCPU-hours."]}}